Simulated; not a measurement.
{"formula": "K2SnTe3", "space_group": "Cmce", "property": "electric field gradients and quadrupole couplings", "method": {"name": "r²SCAN+rVV10", "program": "dft", "known_error": "In our tests on 74 crystals, 83 quadrupole couplings of various elements lay typically 10% from the measured ones, and within 25% four times in five, though small ones can be far off."}, "notes": ["The gradients are for atoms at rest. Vzz is the tensor's principal value of largest size. A coupling is the size of eQVzz/h, for the isotope's tabulated quadrupole moment Q (Stone, IAEA, INDC(NDS)-0833, 2021). A site's number counts its element's sites in the structure's order.", "Spin–orbit coupling is left out, which can move the gradients at and beside Sn and Te. In our tests it moved some heavy elements' by next to nothing, and Bi's in Bi₂Se₃ by over half.", "The remaining notes are on the crystal's structure and ground state.", "The gap in r²SCAN+rVV10 is typically 20 to 30% too narrow, by our tests.", "With spin–orbit coupling a gap in r²SCAN+rVV10 is usually too narrow, so it needn't be nearer the real one than the gap without."], "caution": "The crystal's structure or ground state is in some doubt; see the notes after the results.", "structure": {"cell": {"a": 23.043, "b": 8.608, "c": 8.645}, "sites": [["K", "8d", 0.0775, 0, 0], ["K", "8d", 0.2338, 0, 0], ["Sn", "8d", 0.415, 0, 0], ["Te", "8f", 0, 0.1689, 0.3308], ["Te", "16g", 0.1506, 0.1877, 0.6875]], "relaxed_in": "r²SCAN+rVV10", "starting_structure": "a measured one from the Crystallography Open Database"}, "values": {"sites": {"K1": {"Vzz_1e21_V_per_m2": 1.86, "asymmetry": 0.02, "Vzz_axis": "along a (towards a neighbouring K)", "isotope": "39K", "quadrupole_coupling_size_MHz": 2.71, "highest_NQR_line_MHz": 1.35}, "K2": {"Vzz_1e21_V_per_m2": 1.13, "asymmetry": 0.64, "Vzz_axis": "at 89° to its shortest bond (to Te)", "isotope": "39K", "quadrupole_coupling_size_MHz": 1.64, "highest_NQR_line_MHz": 0.874}, "Sn": {"Vzz_1e21_V_per_m2": 8.0, "asymmetry": 0.37}, "Te1": {"Vzz_1e21_V_per_m2": -50.1, "asymmetry": 0.53}, "Te2": {"Vzz_1e21_V_per_m2": 57.3, "asymmetry": 0.07}}}, "ground_state": {"method": "r²SCAN+rVV10", "program": "dft", "energy_above_hull_meV_per_atom": 0, "magnetic_order": "none"}, "notes_on_the_results": {"notes": ["The remaining notes are on the crystal's structure and ground state.", "An estimate puts this formula's other structure higher. It rests on a stored DFT result in the DFT code's r²SCAN, shifted by a fit to the scale of the DFT code's r²SCAN+rVV10. Only the shift depends on a structure that a learned potential relaxed.", "The ground state's band edges weren't searched for again with spin–orbit coupling, so its gap with that may be too wide."]}, "run_times": {"this_property": ["r²SCAN+rVV10 single point with electric field gradients (24 atoms, 75 k-points): 29 s on 16 vCPUs (AMD EPYC)."]}}